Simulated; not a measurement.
{"formula": "Y3O3Te", "space_group": "R-3", "property": "spin–orbit splittings at the band edges", "method": {"name": "r²SCAN with spin–orbit coupling", "program": "dft", "known_error": "In our tests on 11 semiconductors with no atom heavier than tellurium, r²SCAN's split-off energies were typically 5% under the measured ones (in Carrier and Wei, arXiv:cond-mat/0403409), while its gaps are usually too narrow, and its spin splittings have had only one test against measurement (Sakano et al., arXiv:1205.3005)."}, "notes": ["The bands, and so the gap, were made self-consistent with spin–orbit coupling, with no atom moved.", "The crystal has an inversion, which with time reversal keeps every level twofold, so no band's spins are split.", "Coordinates of k are in the reciprocal axes of the conventional cell."], "caution": "The crystal's structure or ground state is in some doubt; see the notes after the results.", "values": {"r²SCAN_gap_without_the_coupling_eV": 0.15, "r²SCAN_gap_with_the_coupling_eV": 0.15, "valence_top_at": "zone-boundary point k = (0.5, 0, 0.5)", "conduction_bottom_at": "zone-boundary point k = (0, 0, 1.5)", "valence_spin_splitting_meV": 0, "valence_spin_splitting_coefficient_α_eV_Å": 0, "conduction_spin_splitting_meV": 0, "conduction_spin_splitting_coefficient_α_eV_Å": 0}, "structure": {"cell": {"a": 6.654, "c": 21.506}, "sites": [["Y", "18f", 0.0006, 0.3277, 0.1011], ["O", "18f", 0.0009, 0.3354, 0.8735], ["Te", "6c", 0, 0, 0.3333]], "relaxed_in": "r²SCAN", "starting_structure": "a calculated one from the Alexandria database"}, "ground_state": {"method": "r²SCAN", "program": "dft", "energy_above_hull_meV_per_atom": 107, "magnetic_order": "none"}, "notes_on_the_results": {"notes": ["Without the coupling, neither edge is a threefold level that lies clear of the other bands, so no split-off energy is given.", "The remaining notes are on the crystal's structure and ground state.", "In r²SCAN, a gap as narrow as this crystal's is often half the real one, or less."]}, "run_times": {"this_property": ["r²SCAN+SOC single point with band energies (14 atoms, 4×4×4 k-mesh, with a search for the band edges over many further k-points): 11 s on 16 vCPUs (AMD EPYC)."]}}